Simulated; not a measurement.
{"formula": "Cu3Pt3S8", "space_group": "R-3m", "property": "magnetic ground state among collinear orders", "method": {"name": "r²SCAN", "program": "dft", "known_error": "On metals with no moment on V to Ni or in an f shell in our tests, it told rightly whether a magnet has a net moment or is an antiferromagnet in 4 of 7, gave moments to 7 of 18 that have no magnetic order, and made weak magnets' moments several times too large. Its competing phases and elements may have used any of our builds. Put on one zero, their energies agreed within 0.13 meV per atom in nine of ten, but about one magnetic run in fifty ended in another state."}, "notes": ["The moments are spins alone, and a site's is that within a sphere whose radius is about 0.4 of its atom's shortest bond.", "A label such as Cu1 counts that element's sites, in the structure's order.", "The values with spin–orbit coupling rest on a further run, with no atom moved and the spins started along c. All the others leave it out.", "r²SCAN can give a metal moments that are too large, or that the real one lacks, and can choose the wrong order."], "caution": "Some of these results are doubtful; see the notes after them.", "values": {"magnetic_order": "antiferromagnetic", "kind_of_order_is_decided_in_this_method": true, "net_moment_μB_per_formula_unit": 0.0, "site_moments_μB": {"Cu1": [0.31, -0.31], "Cu2": [0.04, -0.04], "S2": [0.04, -0.04]}, "with_spin_orbit": {"sizes_of_spin_moments_μB": {"Cu": {"from": 0.04, "to": 0.3}}}, "without_it_on_the_same_k_points": {"sizes_of_spin_moments_μB": {"Cu": {"from": 0.04, "to": 0.3}}}, "list_of_orders": [{"order": "the ground state's order (spins opposed in none of the Cu1–Cu1 pairs at 7.08 Å and all at 7.11 Å)", "energy_meV_per_magnetic_atom": -11.6}, {"order": "spins opposed in 2/3 of the Cu1–Cu1 pairs at 7.08 Å and 1/3 at 7.11 Å", "energy_meV_per_magnetic_atom": -8.2}, {"order": "parallel spins", "energy_meV_per_magnetic_atom": 0}, {"order": "spins opposed in 2/3 of the Cu1–Cu1 pairs at 7.08 Å and 2/3 at 7.11 Å (0.2 μB on Cu)", "energy_meV_per_magnetic_atom": 12.4}]}, "structure": {"cell": {"a": 7.082, "c": 17.467}, "sites": [["Cu", "3a", 0, 0, 0], ["Cu", "6c", 0, 0, 0.4141], ["Pt", "9d", 0.5, 0, 0.5], ["S", "6c", 0, 0, 0.2375], ["S", "18h", 0.1536, 0.8464, 0.0886]], "relaxed_in": "r²SCAN", "starting_structure": "a calculated one from the Alexandria database"}, "ground_state": {"method": "r²SCAN", "program": "dft", "energy_above_hull_meV_per_atom": 8}, "notes_on_the_results": {"notes": ["By their coarse meshes of k-points, the list's energies can be several meV off.", "Spins are parallel out to 7.08 Å, and opposed in all of the Cu1–Cu1 pairs at 7.11 Å and in all at 10.04 Å. The spins form alternating (001) layers, 5.8 Å apart.", "This is the lowest state found from seven collinear starts. The list's distances and energies, per magnetic atom, are from rougher runs with fewer k-points, on the structure relaxed from parallel spins. With the full k-points, and relaxed only where that promised a gain, this state lies 10.2 meV per magnetic atom below parallel spins. Relaxing this order promised next to no gain, so its structure is the one to which the parallel start relaxed. The list leaves out the state without moments, which lies at +16.2. The atoms that count as magnetic here are 1/3 of the Cu."]}}